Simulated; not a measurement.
{"formula": "CuMnP2Se6", "space_group": "C2", "property": "Bader charges", "method": {"name": "r²SCAN+rVV10, with Bader's analysis of the density", "program": "our DFT code", "known_error": "In our tests on over 100 crystals, our DFT code's and VASP's mean charges of an element differed by 0.01 e in the median, and by about 0.3 e at most, in perchlorates, where our DFT code's match a calculation with all the electrons."}, "notes": ["A Bader charge is not an oxidation state: in a salt it's usually smaller, and in an alloy it also counts how the atoms share the space.", "Our own script averages the atoms' charges, and gives any maximum of the density on a bond between two like atoms of a non-metal or metalloid to those atoms.", "Electrons between the atoms, as in an electride, count as an atom's unless the density has a maximum there.", "The remaining notes are on the crystal's structure and ground state.", "Without a U, r²SCAN+rVV10 can turn an insulating sulfide or selenide with moments into a metal, as r²SCAN did GaV₄S₈ in our tests, though most such metals had no gap in HSE06 either.", "r²SCAN+rVV10 can give a metal moments that are too large, or that the real one lacks, and can choose the wrong order."], "values": {"mean_charges_e": {"Cu": 0.56, "Mn": 1.17, "P": 0.41, "Se": -0.42}, "mean_basin_volumes_Å3": {"Cu": 12.6, "Mn": 12.1, "P": 14.5, "Se": 28.8}}, "structure": {"cell": {"a": 6.208, "b": 10.903, "c": 6.951, "beta": 105.96}, "sites": [["Cu", "2a", 0, 0, 0], ["Mn", "2a", 0, 0.6743, 0], ["P", "4c", 0.0552, 0.3392, 0.1659], ["Se", "4c", 0.2422, 0.8413, 0.2526], ["Se", "4c", 0.256, 0.5079, 0.2425], ["Se", "4c", 0.2524, 0.6702, 0.7497]], "relaxed_in": "r²SCAN+rVV10", "starting_structure": "a calculated one, made by putting other elements into a structure from the Materials Project or the Crystallography Open Database and relaxing it with the learned potential PET-OMat"}, "ground_state": {"method": "r²SCAN+rVV10", "program": "our DFT code", "energy_above_hull_meV_per_atom": 3, "magnetic_order": "ferromagnetic"}, "run_times": {"this_property": ["Our DFT code, r²SCAN+rVV10 single point with Bader charges (10 atoms, 8×8×8 k-mesh, spin-polarised): 2.3 min on 16 vCPUs (AMD EPYC)."]}}